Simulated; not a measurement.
{"formula": "FrAgThS3", "space_group": "Cmcm", "property": "spin–orbit splittings at the band edges", "method": {"name": "r²SCAN with spin–orbit coupling", "program": "dft", "known_error": "In our tests on 11 semiconductors with no atom heavier than tellurium, r²SCAN's split-off energies were typically 5% under the measured ones (in Carrier and Wei, arXiv:cond-mat/0403409), while its gaps are usually too narrow, and its spin splittings have had only one test against measurement (Sakano et al., arXiv:1205.3005)."}, "notes": ["The bands, and so the gap, were made self-consistent with spin–orbit coupling, with no atom moved.", "The crystal has an inversion, which with time reversal keeps every level twofold, so no band's spins are split.", "Coordinates of k are in the reciprocal axes of the conventional cell.", "The remaining notes are on the crystal's structure and ground state.", "Nearly all the compounds of Fr from which the hull is built are copies of like elements' compounds, so a missing competing phase is likelier than usual.", "r²SCAN+rVV10 puts Cu's and Ag's filled d levels too high, so such a compound's gap is typically 0.6 to 1.1 eV too narrow, and can close."], "values": {"r²SCAN_gap_without_the_coupling_eV": 2.8, "r²SCAN_gap_with_the_coupling_eV": 2.79, "valence_top_at": "near k = (0, 1, 0.32)", "conduction_bottom_at": "zone-boundary point k = (0, 1, 0)", "valence_spin_splitting_meV": 0, "valence_spin_splitting_coefficient_α_eV_Å": 0, "conduction_spin_splitting_meV": 0, "conduction_spin_splitting_coefficient_α_eV_Å": 0}, "structure": {"cell": {"a": 4.213, "b": 15.404, "c": 10.75}, "sites": [["Fr", "4c", 0, 0.2587, 0.25], ["Ag", "4c", 0, 0.5423, 0.25], ["Th", "4a", 0, 0, 0], ["S", "4c", 0, 0.9454, 0.25], ["S", "8f", 0, 0.3828, 0.5426]], "relaxed_in": "r²SCAN+rVV10", "starting_structure": "a guess, made by putting other elements into another crystal's structure, with its cell estimated from like compounds, by learned potentials and a fit to DFT's volumes"}, "ground_state": {"method": "r²SCAN+rVV10", "program": "dft", "energy_above_hull_meV_per_atom": 0, "magnetic_order": "none"}, "notes_on_the_results": {"notes": ["Without the coupling, the conduction edge at the zone-boundary point k = (0, 1, 0) has three levels within 281 meV. With it, the second pair of levels there lies 266 meV higher than the first, and the third 313 meV higher. The closest fit to one threefold level has a split-off energy of 84 meV. That doesn't count as a value, since they may be unrelated f levels of Th.", "Without the coupling, the valence edge isn't a threefold level that lies clear of the other bands, so it gets no split-off energy."]}, "run_times": {"this_property": ["r²SCAN single point, 2 runs (12 atoms): 19 s (48 k-points) and 40 s (120 k-points) on 4 vCPUs (Intel Xeon).", "r²SCAN single point with band energies (12 atoms, 48 k-points, bands at 53 k-points): 8 s on 16 vCPUs (AMD EPYC).", "r²SCAN single point with band energies (12 atoms, 48 k-points, bands at 22 k-points): 35 s on 4 vCPUs (Intel Xeon).", "r²SCAN+SOC single point with band energies (12 atoms, 48 k-points, with a search for the band edges over many further k-points): 2.6 min on 16 vCPUs (AMD EPYC).", "Together these used 50 vCPU-minutes."]}}